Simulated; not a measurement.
{"formula": "Ba3MgIn2", "space_group": "P4/mmm", "property": "plasma frequency and Fermi velocity", "method": {"name": "r²SCAN", "program": "The DFT code and BoltzTraP2 26.3.1", "known_error": "In our tests on 28 metals, its plasma frequencies missed the measured ones by 13% in the median and were mostly too high, most of all in the magnets Fe and FeSn, at 1.7 and 2.6 times the measured."}, "notes": ["BoltzTraP2 interpolated the bands from 544 irreducible k-points. The sums over the Fermi surface are at 300 K, without spin–orbit coupling. The plasma frequency is Drude's, unscreened. All electrons are taken to have one mean free path λ, which isn't calculated. Correlations that make electrons heavier are left out."], "values": {"plasma_frequency_eV": 3.4, "rms_fermi_velocity_1e5_m_per_s": 4.72, "resistivity_times_mean_free_path_1e-16_ohm_m2": 21.4, "lowest_plasma_frequency_eV": 2.83, "highest_plasma_frequency_eV": 3.65, "resistivity_times_mean_free_path_along_best_axis_1e-16_ohm_m2": 18.7, "resistivity_times_mean_free_path_along_worst_axis_1e-16_ohm_m2": 29.9}, "structure": {"cell": {"a": 4.281, "c": 13.044}, "sites": [["Ba", "1a", 0, 0, 0], ["Ba", "2g", 0, 0, 0.32], ["Mg", "1d", 0.5, 0.5, 0.5], ["In", "2h", 0.5, 0.5, 0.1626]], "relaxed_in": "r²SCAN", "starting_structure": "a calculated one from the Alexandria database"}, "ground_state": {"method": "r²SCAN", "program": "dft", "energy_above_hull_meV_per_atom": 75, "magnetic_order": "none"}, "notes_on_the_results": {"notes": ["The plasma frequency is 3.65 eV in the ab plane and 2.83 along c, with a root mean square of 3.40. On their own k-mesh, these sums have 0.79 states per eV and atom at the Fermi level.", "The resistivity times λ is 18.7 × 10⁻¹⁶ Ω m² in the ab plane and 29.9 along c, with a harmonic mean of 21.4."]}, "run_times": {"this_property": ["r²SCAN single point with band energies, 2 runs (6 atoms, 243 k-points): 14 s (bands at 45 k-points) and 14 s (bands at 98 k-points) on 4 vCPUs (AMD EPYC).", "r²SCAN single point with band energies, 5 runs (6 atoms, 243 k-points): from 8 s to 13 s (both of those: bands at 320 k-points) on 16 vCPUs (AMD EPYC), summing to 53 s.", "BoltzTraP2, band interpolation and Boltzmann transport, 4 runs (6 atoms): from 4 s (6 bands, 45 irreducible k-points) to 8 s (7 bands, 544 irreducible k-points) on 4 vCPUs (AMD EPYC), summing to 20 s.", "Together these used 17 vCPU-minutes."]}}